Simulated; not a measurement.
{"formula": "Ca2TiNi3As4", "space_group": "P-4m2", "property": "orbital make-up of the electronic states", "method": {"name": "r²SCAN, with Löwdin's projections of the states", "program": "our DFT code", "known_error": "In our tests on 61 crystals, our DFT code and VASP agreed within 0.05 eV on a centre and 1 point on a share nine times in ten, but another choice of orbitals often changes a share by 10 to 60% of itself, and typically moves a centre by 0.1 eV, or by 0.3 for an early metal's d and 0.7 for a metal's p."}, "notes": ["Our DFT code projects the states on free atoms' orbitals, made orthogonal by Löwdin's method, and our own script averages over energy, so counts and shares are approximate.", "A shell's centre is the mean energy of the middle 80% of its filled states, over all its element's atoms, and its marks are the means around their 10% and 90% points. Its count includes its share of the bonds, so a formally empty shell has one too.", "Energies are from the Fermi level, and states are counted down to −12 eV, or −17 for Ti 3d, As 4s and As 4p. A shell may have gaps between its marks, so its centre is a mean and needn't be a level. Weight in a distant band can pull a mark far out, and the centre too.", "Densities of states are of both spins, and are converged to about 5%, except beside narrow peaks and in dips. Those at the Fermi level are averaged over about 0.1 eV, so beside a steep edge they take in its tail.", "The rest of the states lies in shells that aren't named, such as most elements' outer s, or in no orbital, as between the atoms. Most metals' empty p shells aren't projected on, so their neighbours' counts and shares take in part of that weight.", "The empty d shell of Ca is projected on for the shares, and not for the counts.", "The d shell of Ca is wide enough to take in part of the neighbours' states, so its weight at the Fermi level can be too high."], "caution": "The crystal's structure or ground state is in some doubt; see the notes after the results.", "values": {"filled_shells": {"Ti 3d": {"electrons_per_atom": 3.0, "centre_eV": -2.12, "lower_mark_eV": -5.6, "upper_mark_eV": -0.3}, "Ni 3d": {"electrons_per_atom": 8.9, "centre_eV": -2.05, "lower_mark_eV": -3.9, "upper_mark_eV": -0.9}, "As 4s": {"electrons_per_atom": 1.7, "centre_eV": -11.79, "lower_mark_eV": -13.4, "upper_mark_eV": -7.2}, "As 4p": {"electrons_per_atom": 4.0, "centre_eV": -4.07, "lower_mark_eV": -6.3, "upper_mark_eV": -1.4}}, "states_at_the_fermi_level_per_eV_per_atom": 0.39, "mean_states_per_eV_per_atom_in_ranges_from_the_fermi_level": {"−1.5 to 0 eV": 0.73, "−0.3 to 0 eV": 0.37, "0 to 0.3 eV": 0.47, "0 to 1.5 eV": 0.49}, "shares_at_the_fermi_level_percent": {"Ti 3d": 38, "Ni 3d": 30, "As 4p": 14, "Ca 3d": 8, "As 4s": 3, "the rest": 7}, "states_at_the_fermi_level_per_eV_per_atom_of_its_element": {"Ca 3d": 0.15, "Ti 3d": 1.49, "Ni 3d": 0.39, "As 4s": 0.025, "As 4p": 0.14}}, "structure": {"cell": {"a": 4.129, "c": 10.014}, "sites": [["Ca", "2g", 0, 0.5, 0.2685], ["Ti", "1a", 0, 0, 0], ["Ni", "1b", 0.5, 0.5, 0], ["Ni", "2g", 0, 0.5, 0.6157], ["As", "1c", 0.5, 0.5, 0.5], ["As", "1d", 0, 0, 0.5], ["As", "2g", 0, 0.5, 0.856]], "relaxed_in": "r²SCAN", "starting_structure": "a calculated one from the Alexandria database"}, "ground_state": {"method": "r²SCAN", "program": "our DFT code", "energy_above_hull_meV_per_atom": 62, "magnetic_order": "ferromagnetic", "kind_of_order_is_decided_in_this_method": false}, "notes_on_the_results": {"notes": ["Within 1.5 eV of the Fermi level the density of states, per eV and atom and averaged over about 0.1 eV, is highest (1.27) at the lower end of that range. Within 1.5 eV of the Fermi level it is lowest (0.34) at −0.25 eV.", "The remaining notes are on the crystal's structure and ground state.", "The magnetic order is undecided, since the lowest states are too close to rank with confidence. DFT often gives a metal weak moments that the real one lacks, so this one's may not be real."]}, "run_times": {"this_property": ["Our DFT code, r²SCAN single point with density of states, 4 runs (10 atoms, 1,792-point k-mesh for the density of states, spin-polarised): from 81 s (324 k-points) to 2.6 min (1,014 k-points) on 16 vCPUs (AMD EPYC), summing to 7.8 min.", "Of these, the runs added for the analysis of the shells (methods run: r²SCAN) used 66 vCPU-minutes.", "Of these, the runs added for the analysis of the Fermi level (methods run: r²SCAN) used 58 vCPU-minutes.", "A calculation may also rest on runs that weren't added for it."]}}